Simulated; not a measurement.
{"formula": "TaVGeC", "space_group": "P6_3mc", "property": "orbital make-up of the electronic states", "method": {"name": "r²SCAN, with Löwdin's projections of the states", "program": "our DFT code", "known_error": "In our tests on 61 crystals, our DFT code and VASP agreed within 0.05 eV on a centre and 1 point on a share nine times in ten, but another choice of orbitals often changes a share by 10 to 60% of itself, and typically moves a centre by 0.1 eV, or by 0.3 for an early metal's d and 0.7 for a metal's p."}, "notes": ["Our DFT code projects the states on free atoms' orbitals, made orthogonal by Löwdin's method, and our own script averages over energy, so counts and shares are approximate.", "A shell's centre is the mean energy of the middle 80% of its filled states, over all its element's atoms, and its marks are the means around their 10% and 90% points. Its count includes its share of the bonds, so a formally empty shell has one too.", "Energies are from the Fermi level, and states are counted down to −17 eV. A shell may have gaps between its marks, so its centre is a mean and needn't be a level. Weight in a distant band can pull a mark far out, and the centre too.", "Densities of states are of both spins, and are converged to about 5%, except beside narrow peaks and in dips. Those at the Fermi level are averaged over about 0.1 eV, so beside a steep edge they take in its tail.", "The rest of the states lies in shells that aren't named, such as most elements' outer s, or in no orbital, as between the atoms. Most metals' empty p shells aren't projected on, so their neighbours' counts and shares take in part of that weight.", "These states are calculated without spin–orbit coupling, which would split Ta 5d."], "structure": {"cell": {"a": 3.138, "c": 12.184}, "sites": [["Ta", "2b", "1/3", "2/3", 0], ["V", "2b", "1/3", "2/3", 0.3186], ["Ge", "2b", "1/3", "2/3", 0.6676], ["C", "2a", 0, 0, 0.4009]], "relaxed_in": "r²SCAN", "starting_structure": "a calculated one from the Open Quantum Materials Database"}, "values": {"filled_shells": {"Ta 5d": {"electrons_per_atom": 4.0, "centre_eV": -3.89, "lower_mark_eV": null, "upper_mark_eV": -0.9}, "V 3d": {"electrons_per_atom": 3.9, "centre_eV": -2.69, "lower_mark_eV": -6.6, "upper_mark_eV": -0.5}, "Ge 4s": {"electrons_per_atom": 1.4, "centre_eV": -9.19, "lower_mark_eV": -11.3, "upper_mark_eV": -4.9}, "Ge 4p": {"electrons_per_atom": 2.8, "centre_eV": -3.68, "lower_mark_eV": -7.8, "upper_mark_eV": -1.3}, "C 2p": {"electrons_per_atom": 3.3, "centre_eV": -4.92, "lower_mark_eV": -6.6, "upper_mark_eV": -3.3}}, "states_at_the_fermi_level_per_eV_per_atom": 0.38, "mean_states_per_eV_per_atom_in_ranges_from_the_fermi_level": {"−1.5 to 0 eV": 0.42, "−0.3 to 0 eV": 0.32, "0 to 0.3 eV": 0.47, "0 to 1.5 eV": 0.71}, "shares_at_the_fermi_level_percent": {"V 3d": 52, "Ta 5d": 25, "Ge 4p": 13, "C 2p": 6, "Ge 4s": 2, "the rest": 2}, "states_at_the_fermi_level_per_eV_per_atom_of_its_element": {"Ta 5d": 0.38, "V 3d": 0.8, "Ge 4s": 0.033, "Ge 4p": 0.19, "C 2p": 0.086}}, "ground_state": {"method": "r²SCAN", "program": "our DFT code", "energy_above_hull_meV_per_atom": 22, "magnetic_order": "none"}, "notes_on_the_results": {"notes": ["Part of Ta 5d lies far down, among the s bands, which pull its lower mark down to −9.3 eV, so that isn't given as a value.", "Within 1.5 eV of the Fermi level the density of states, per eV and atom and averaged over about 0.1 eV, is highest (1.33) at +1.25 eV. It stays above half of that from +0.93 to +1.43 eV. Within 1.5 eV of the Fermi level it is lowest (0.27) at −1.40 eV."]}, "run_times": {"this_property": ["Our DFT code, r²SCAN single point with density of states (8 atoms, 507 k-points, 3,456-point k-mesh for the density of states): 49 s on 4 vCPUs (AMD EPYC)."]}}